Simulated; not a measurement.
{"formula": "Tl2CdSiTe4", "space_group": "I-42m", "property": "electric field gradients and quadrupole couplings", "method": {"name": "r²SCAN+rVV10", "program": "dft", "known_error": "In our tests on 74 crystals, 83 quadrupole couplings of various elements lay typically 10% from the measured ones, and within 25% four times in five, though small ones can be far off."}, "notes": ["The gradients are for atoms at rest. Vzz is the tensor's principal value of largest size.", "Spin–orbit coupling is left out, which can move the gradients at and beside Tl and Te. In our tests it moved some heavy elements' by next to nothing, and Bi's in Bi₂Se₃ by over half.", "We haven't compared a gradient at Tl with measurement, so the known error doesn't cover it.", "The remaining notes are on the crystal's structure and ground state.", "Without spin–orbit coupling, a narrow gap in r²SCAN+rVV10 of a compound of Sb, Te, Hg or Tl can be too wide as well as too narrow.", "With spin–orbit coupling a gap in r²SCAN+rVV10 is usually too narrow, so it needn't be nearer the real one than the gap without."], "values": {"sites": {"Tl": {"Vzz_1e21_V_per_m2": -8.12, "asymmetry": 0.19}, "Cd": {"Vzz_1e21_V_per_m2": -3.7, "asymmetry": 0.0, "Vzz_axis": "along c"}, "Si": {"Vzz_1e21_V_per_m2": 0.079, "asymmetry": 0.0}, "Te": {"Vzz_1e21_V_per_m2": 38.0, "asymmetry": 0.44}}}, "structure": {"cell": {"a": 8.445, "c": 7.063}, "sites": [["Tl", "4c", 0, 0.5, 0], ["Cd", "2a", 0, 0, 0], ["Si", "2b", 0, 0, 0.5], ["Te", "8i", 0.1701, 0.1701, 0.2828]], "relaxed_in": "r²SCAN+rVV10", "starting_structure": "a calculated one, made by putting other elements into a structure from the Materials Project or the Crystallography Open Database and relaxing it with the learned potential PET-OMat"}, "ground_state": {"method": "r²SCAN+rVV10", "program": "dft", "energy_above_hull_meV_per_atom": 0, "magnetic_order": "none"}, "run_times": {"this_property": ["r²SCAN+rVV10 single point with electric field gradients (8 atoms, 192 k-points): 45 s on 4 vCPUs (Intel Xeon)."]}}